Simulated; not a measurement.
{"formula": "MgZr3Ti", "space_group": "C2/m", "property": "orbital make-up of the electronic states", "method": {"name": "r²SCAN, with Löwdin's projections of the states", "program": "our DFT code", "known_error": "In our tests on 61 crystals, our DFT code and VASP agreed within 0.05 eV on a centre and 1 point on a share nine times in ten, but another choice of orbitals often changes a share by 10 to 60% of itself, and typically moves a centre by 0.1 eV, or by 0.3 for an early metal's d and 0.7 for a metal's p."}, "notes": ["Our DFT code projects the states on free atoms' orbitals, made orthogonal by Löwdin's method, and our own script averages over energy, so counts and shares are approximate.", "A shell's centre is the mean energy of the middle 80% of its filled states, over all its element's atoms, and its marks are the means around their 10% and 90% points. Its count includes its share of the bonds, so a formally empty shell has one too.", "Energies are from the Fermi level, and states are counted down to −17 eV. A shell may have gaps between its marks, so its centre is a mean and needn't be a level. Weight in a distant band can pull a mark far out, and the centre too.", "Densities of states are of both spins, and are converged to about 5%, except beside narrow peaks and in dips. Those at the Fermi level are averaged over about 0.1 eV, so beside a steep edge they take in its tail.", "The rest of the states lies in shells that aren't named, such as most elements' outer s, or in no orbital, as between the atoms. Most metals' empty p shells aren't projected on, so their neighbours' counts and shares take in part of that weight."], "structure": {"cell": {"a": 19.591, "b": 3.141, "c": 7.349, "beta": 104.71}, "sites": [["Mg", "4i", 0.0185, 0, 0.2156], ["Zr", "4i", 0.1861, 0, 0.3785], ["Zr", "4i", 0.3769, 0, 0.988], ["Zr", "4i", 0.4092, 0, 0.4078], ["Ti", "4i", 0.2168, 0, 0.8243]], "relaxed_in": "r²SCAN", "starting_structure": "a calculated one from the Alexandria database"}, "values": {"filled_shells": {"Zr 4d": {"electrons_per_atom": 3.3, "centre_eV": -1.34, "lower_mark_eV": -2.7, "upper_mark_eV": -0.3}, "Ti 3d": {"electrons_per_atom": 2.8, "centre_eV": -1.2, "lower_mark_eV": -2.3, "upper_mark_eV": -0.3}}, "states_at_the_fermi_level_per_eV_per_atom": 0.83, "mean_states_per_eV_per_atom_in_ranges_from_the_fermi_level": {"−1.5 to 0 eV": 1.17, "−0.3 to 0 eV": 0.91, "0 to 0.3 eV": 0.83, "0 to 1.5 eV": 1.26}, "shares_at_the_fermi_level_percent": {"Zr 4d": 63, "Ti 3d": 20, "the rest": 17}, "states_at_the_fermi_level_per_eV_per_atom_of_its_element": {"Zr 4d": 0.88, "Ti 3d": 0.82}}, "ground_state": {"method": "r²SCAN", "program": "our DFT code", "energy_above_hull_meV_per_atom": 57, "magnetic_order": "none"}, "notes_on_the_results": {"notes": ["Within 1.5 eV of the Fermi level the density of states, per eV and atom and averaged over about 0.1 eV, is highest (1.85) at +0.95 eV. Within 1.5 eV of the Fermi level it is lowest (0.80) at +0.35 eV."]}, "run_times": {"this_property": ["Our DFT code, r²SCAN single point with density of states (10 atoms, 605 k-points, 4,410-point k-mesh for the density of states): 96 s on 16 vCPUs (AMD EPYC)."]}}